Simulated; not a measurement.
{"formula": "Cr3B2", "space_group": "P4/mbm", "property": "relaxed structure and formation energy", "method": {"name": "r²SCAN", "program": "dft", "known_error": "On magnetic metals in our tests, it missed measured formation enthalpies by 0.08 eV per atom and volumes by 2% on average. Its competing phases and elements may have used one too. Put on one zero, their energies agreed within 0.13 meV per atom in nine of ten, but about one magnetic run in fifty ended in another state."}, "notes": ["A learned potential took the relaxation's first steps, and DFT finished it. No distortion of lower symmetry was looked for, except any that an order of spins or orbitals brings, so the crystal may be unstable against one.", "The hull is built from a list of measured and predicted phases of these elements, in the same method. Most of those were relaxed by a learned potential and then loosely by DFT, which in a few left the potential's cell as it was.", "In our tests the cohesive energies of 22 transition metals missed by 0.4 eV per atom on average, and a compound carries its elements' errors in proportion.", "The states at the Fermi level are averaged over about 0.1 eV.", "A label such as Cr1 counts that element's sites, in the structure's order.", "Our list of phases has no other structure of this formula, so none was compared.", "r²SCAN puts the magnetic metals Cr, Fe and Co too low in energy beside many of their compounds, so one that has been made can seem unstable, most of all where that element is among its competing phases. In our tests, the formation energies of CoSb, Co₂P, Zr₂Co, HfCo₂, FeGe, FeSi and Cr₃Si lay about 0.1 to 0.2 eV per atom above measured ones, but those of Pt's alloys with Cr or Fe (CrPt₃, FePt, FePt₃ and Fe₃Pt) lay about as far below.", "r²SCAN can give a metal moments that are too large, or that the real one lacks, and can choose the wrong order."], "caution": "Some of these results are doubtful; see the notes after them.", "structure": {"cell": {"a": 5.561, "c": 2.874}, "sites": [["Cr", "2a", 0, 0, 0], ["Cr", "4h", 0.1766, 0.6766, 0.5], ["B", "4g", 0.3853, 0.8853, 0]], "relaxed_in": "r²SCAN", "before_relaxation": {"source": "a calculated one, made by putting other elements into a structure from the Materials Project or the Crystallography Open Database and relaxing it with the learned potential PET-OMat", "space_group": "P4/mbm", "cell": {"a": 5.567, "c": 2.875}, "sites": [["Cr", "2a", 0, 0, 0], ["Cr", "4h", 0.176, 0.676, 0.5], ["B", "4g", 0.3854, 0.8854, 0]]}}, "values": {"formation_energy_eV_per_atom": -0.306, "energy_above_hull_meV_per_atom": 34, "cohesive_energy_eV_per_atom": 4.87, "band_gap_eV": 0.0, "states_at_fermi_level_per_eV_per_atom": 0.66, "unenhanced_sommerfeld_coefficient_mJ_per_K2_per_mol_of_atoms": 1.55, "density_g_per_cm3": 6.64, "volume_Å3_per_atom": 8.89, "magnetic_order": "ferrimagnetic", "kind_of_order_is_decided_in_this_method": true, "net_moment_μB_per_formula_unit": 0.33, "dimensions_of_bonding": 3, "is_polar": false, "nearest_neighbours_Å": {"B–B": 1.8, "Cr–B": 2.18}, "neighbours": {"Cr1": "4 B at 2.24 Å and 10 Cr (8 at 2.50 and 2 at 2.87 Å)", "Cr2": "6 B (2 at 2.18 and 4 at 2.19 Å) and 11 Cr at 2.50 to 2.90 Å", "B": "1 B at 1.80 Å and 8 Cr (2 at 2.18, 4 at 2.19 and 2 at 2.24 Å)"}, "lowest_mixture_of_other_formulas": [{"formula": "CrB", "space_group": "I4_1/amd", "share_of_atoms": 0.8, "formation_energy_eV_per_atom": -0.424, "structure_is_from": "the Materials Project"}, {"formula": "Cr", "share_of_atoms": 0.2}], "energy_above_that_mixture_meV_per_atom": 34}, "measured": ["Measured on Cr3B2 (phase not stated): band gap 0 eV (metallic, no gap).", "Measured on Cr3B2 (phase not stated): density 6.14 g/cm³ (288 K).", "Measured on Cr3B2 (phase not stated): density 6.1 g/cm³."], "notes_on_the_results": {"notes": ["The formation energy is relative to antiferromagnetic bcc Cr and α-rhombohedral B.", "The relaxed crystal is itself among the listed phases, one built by analogy with a form of V₃B₂.", "In its magnetic order, a distortion shifts atoms by up to 0.01 Å, which is averaged out in the structure that is given."]}, "run_times": {"relaxation_and_ground_state": ["The learned potential PET-OMat, first guess at the structure, which DFT may not use (10 atoms): 8 s on 4 vCPUs (Intel Xeon).", "r²SCAN single point, 22 runs: from 5 s (10 atoms, 108 k-points, spin-polarised) to 53 s (10 atoms, 504 k-points, spin-polarised, light settings) on 4 vCPUs, summing to 9.0 min.", "r²SCAN single point, 16 runs (spin-polarised): from 7 s (10 atoms, 504 k-points, light settings) to 30 s (20 atoms, 500 k-points) on 16 vCPUs (AMD EPYC), summing to 4.0 min.", "r²SCAN relaxation, 2 runs (10 atoms, 448 k-points, spin-polarised, 6 steps): 43 to 51 s each on 4 vCPUs (Intel Xeon 6975P-C).", "r²SCAN relaxation, 11 runs: from 8 s (10 atoms, 980 k-points, 5 steps) to 93 s (20 atoms, 224 k-points, spin-polarised, 13 steps) on 16 vCPUs (AMD EPYC), summing to 4.5 min.", "r²SCAN single point, 2 runs (spin-polarised, light settings): 31 s (10 atoms, 448 k-points) and 86 s (20 atoms, 252 k-points) on 16 vCPUs (AMD EPYC).", "r²SCAN single point, 2 runs (10 atoms, spin-polarised, light settings): 32 s (448 k-points) and 37 s (500 k-points) on 4 vCPUs (AMD EPYC).", "r²SCAN single point with band energies (20 atoms, 500 k-points, bands at 238 k-points, spin-polarised): 81 s on 16 vCPUs (AMD EPYC).", "Together these used 4.0 vCPU-hours."]}}